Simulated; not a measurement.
{"formula": "TiPd8In2", "space_group": "C2/m", "property": "Bader charges", "method": {"name": "r²SCAN, with Bader's analysis of the density", "program": "our DFT code", "known_error": "In our tests on over 100 crystals, our DFT code's and VASP's mean charges of an element differed by 0.01 e in the median, and by about 0.3 e at most, in perchlorates, where our DFT code's match a calculation with all the electrons."}, "notes": ["Sites are numbered by element in the order of the structure's list, and are given only where an element's atoms differ by 0.05 e or more.", "A Bader charge is not an oxidation state: in a salt it's usually smaller, and in an alloy it also counts how the atoms share the space.", "Our own script averages the atoms' charges, and gives any maximum of the density on a bond between two like atoms of a non-metal or metalloid to those atoms.", "Electrons between the atoms, as in an electride, count as an atom's unless the density has a maximum there."], "values": {"mean_charges_e": {"Ti": 1.6, "Pd": -0.38, "In": 0.73}, "charges_of_unlike_sites_e": {"Pd1": -0.39, "Pd2": -0.38, "Pd3": -0.44, "Pd4": -0.33}, "mean_basin_volumes_Å3": {"Ti": 9.8, "Pd": 16.7, "In": 15.1}}, "structure": {"cell": {"a": 14.121, "b": 4.066, "c": 6.336, "beta": 107.51}, "sites": [["Ti", "2a", 0, 0, 0], ["Pd", "4i", 0.0928, 0, 0.4435], ["Pd", "4i", 0.1748, 0, 0.9137], ["Pd", "4i", 0.3642, 0, 0.8234], ["Pd", "4i", 0.4613, 0, 0.2716], ["In", "4i", 0.2813, 0, 0.3462]], "relaxed_in": "r²SCAN", "starting_structure": "a calculated one from the Alexandria database"}, "ground_state": {"method": "r²SCAN", "program": "our DFT code", "energy_above_hull_meV_per_atom": 83, "magnetic_order": "none"}, "run_times": {"this_property": ["Our DFT code, r²SCAN single point with Bader charges (11 atoms, 560 k-points): 30 s on 16 vCPUs (Intel Xeon)."]}}